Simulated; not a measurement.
{"formula": "Na2MgAlF7", "space_group": "Imma", "property": "spin–orbit splittings at the band edges", "method": {"name": "r²SCAN with spin–orbit coupling", "program": "dft", "known_error": "In our tests on 11 semiconductors with no atom heavier than tellurium, r²SCAN's split-off energies were typically 5% under the measured ones (in Carrier and Wei, arXiv:cond-mat/0403409), while its gaps are usually too narrow, and its spin splittings have had only one test against measurement (Sakano et al., arXiv:1205.3005)."}, "notes": ["The bands, and so the gap, were made self-consistent with spin–orbit coupling, with no atom moved.", "The crystal has an inversion, which with time reversal keeps every level twofold, so no band's spins are split.", "Coordinates of k are in the reciprocal axes of the conventional cell.", "The remaining notes are on the crystal's structure and ground state.", "The gap of a halide in r²SCAN is typically 25 to 35% too narrow, by our tests."], "structure": {"cell": {"a": 7.027, "b": 9.977, "c": 7.299}, "sites": [["Na", "4a", 0, 0, 0], ["Na", "4c", 0.25, 0.25, 0.25], ["Mg", "4d", 0.25, 0.25, 0.75], ["Al", "4b", 0, 0, 0.5], ["F", "4e", 0, 0.25, 0.8638], ["F", "8h", 0, 0.0867, 0.2784], ["F", "16j", 0.186, 0.1125, 0.569]], "relaxed_in": "r²SCAN", "starting_structure": "a measured one from the Crystallography Open Database"}, "values": {"r²SCAN_gap_without_the_coupling_eV": 7.83, "r²SCAN_gap_with_the_coupling_eV": 7.82, "valence_top_at": "near k = (0.52, 0.02, 0)", "conduction_bottom_at": "Γ", "valence_spin_splitting_meV": 0, "valence_spin_splitting_coefficient_α_eV_Å": 0, "conduction_spin_splitting_meV": 0, "conduction_spin_splitting_coefficient_α_eV_Å": 0}, "ground_state": {"method": "r²SCAN", "program": "dft", "energy_above_hull_meV_per_atom": 0, "magnetic_order": "none"}, "notes_on_the_results": {"notes": ["Without the coupling, neither edge is a threefold level that lies clear of the other bands, so no split-off energy is given."]}, "run_times": {"this_property": ["r²SCAN+SOC single point with band energies (22 atoms, 48 k-points, with a search for the band edges over many further k-points): 32 s on 16 vCPUs (Intel Xeon)."]}}